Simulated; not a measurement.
{"formula": "SrPdZn2Al", "space_group": "Imm2", "property": "plasma frequency and Fermi velocity", "method": {"name": "r²SCAN", "program": "The DFT code and BoltzTraP2 26.3.1", "known_error": "In our tests on 28 metals, its plasma frequencies missed the measured ones by 13% in the median and were mostly too high, most of all in the magnets Fe and FeSn, at 1.7 and 2.6 times the measured."}, "notes": ["BoltzTraP2 interpolated the bands from 331 irreducible k-points. The sums over the Fermi surface are at 300 K, without spin–orbit coupling. The plasma frequency is Drude's, unscreened. All electrons are taken to have one mean free path λ, which isn't calculated. Correlations that make electrons heavier are left out."], "structure": {"cell": {"a": 4.217, "b": 4.367, "c": 10.964}, "sites": [["Sr", "2a", 0, 0, 0], ["Pd", "2a", 0, 0, 0.3769], ["Zn", "2a", 0, 0, 0.6148], ["Zn", "2b", 0, 0.5, 0.2508], ["Al", "2b", 0, 0.5, 0.753]], "relaxed_in": "r²SCAN", "starting_structure": "a calculated one from the Alexandria database"}, "values": {"plasma_frequency_eV": 5.36, "rms_fermi_velocity_1e5_m_per_s": 6.71, "resistivity_times_mean_free_path_1e-16_ohm_m2": 12.8, "lowest_plasma_frequency_eV": 3.93, "highest_plasma_frequency_eV": 6.39, "resistivity_times_mean_free_path_along_best_axis_1e-16_ohm_m2": 9.14, "resistivity_times_mean_free_path_along_worst_axis_1e-16_ohm_m2": 25.3}, "ground_state": {"method": "r²SCAN", "program": "dft", "energy_above_hull_meV_per_atom": 61, "magnetic_order": "none"}, "notes_on_the_results": {"notes": ["The plasma frequency is 6.39 eV along a, 5.47 along b and 3.93 along c, with a root mean square of 5.36. On their own k-mesh, these sums have 0.49 states per eV and atom at the Fermi level.", "The resistivity times λ is 9.14 × 10⁻¹⁶ Ω m² along a, 11.6 along b and 25.3 along c, with a harmonic mean of 12.8."]}, "run_times": {"this_property": ["r²SCAN single point with band energies, 3 runs (5 atoms, 480 k-points): from 24 s (bands at 152 k-points) to 28 s (bands at 320 k-points) on 4 vCPUs (AMD EPYC), summing to 78 s.", "BoltzTraP2, band interpolation and Boltzmann transport, 2 runs (5 atoms, 5 bands): 12 s (331 irreducible k-points) and 13 s (152 irreducible k-points) on 4 vCPUs (AMD EPYC).", "Together these used 6.9 vCPU-minutes."]}}